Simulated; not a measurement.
{"formula": "CuHgSeBr", "space_group": "Pmma", "property": "point defect", "of": {"defect": "Br vacancy", "site": ["Br", "2e", 0.25, 0, 0.0486]}, "method": {"name": "DD-RSH-CAM supercell at one k-point, with the atoms held where r²SCAN+rVV10 left them after a search in PBEsol, and corrected for its size", "program": "VASP 6.6.1, with our DFT code for the band gap and the permittivities, and pydefect 0.10.1 for the correction", "known_error": "Seven anion vacancies' levels were 0.2 eV from measured ones on average."}, "notes": ["Charges from +1 to −1 were calculated, in a supercell of 48 atoms whose images lie 9.6 Å apart. There, at one mean-value k-point, away from Γ, VASP relaxed seven defect structures with PBEsol, and then, with r²SCAN+rVV10, the best at each charge that the defect held. A relaxation stops, often at its first step in the second functional, once it is predicted to gain under 4 meV more in the first or 8 meV in the second, and that gain is counted. One that runs out of steps may have up to 50 meV left. The size correction (after Kumagai and Oba) uses a static permittivity of 9.1 to 13.5 by axis. Of two sites it is on the one that is lowest at a charge of +1, by 0.17 eV in PBEsol. Its other charges were started only there, and on another site its levels may differ.", "The remaining notes are on the crystal's structure and ground state.", "r²SCAN binds monovalent Cu in halides too weakly against divalent Cu and the metal, by 0.3 to 0.5 eV for each Cu atom in our tests against measurement. So it makes the real CuCl, CuBr and CuI unstable, and halides with less Cu too stable.", "r²SCAN+rVV10 puts Cu's and Ag's filled d levels too high, so such a compound's gap is typically 0.6 to 1.1 eV too narrow, and can close."], "caution": "Some of these results are doubtful; see the notes after them.", "values": {"host_band_gap_eV": 2.55, "stable_charges": [1, 0], "further_charges_may_be_stable": true, "transition_levels": [{"charges": "+1/0", "above_valence_band_eV": null, "below_conduction_band_eV": null}]}, "structure": {"cell": {"a": 9.883, "b": 4.264, "c": 9.631}, "sites": [["Cu", "4i", 0.1109, 0, 0.279], ["Hg", "2b", 0, 0.5, 0], ["Hg", "2f", 0.25, 0.5, 0.7152], ["Se", "4j", -0.004, 0.5, 0.7399], ["Br", "2e", 0.25, 0, 0.0486], ["Br", "2e", 0.25, 0, 0.4878]], "relaxed_in": "r²SCAN+rVV10", "starting_structure": "a measured one from the Crystallography Open Database"}, "ground_state": {"method": "r²SCAN+rVV10", "program": "our DFT code", "energy_above_hull_meV_per_atom": 23, "magnetic_order": "none"}, "notes_on_the_results": {"notes": ["VASP then ran DD-RSH-CAM on three of the defect's structures and on the perfect cell, with the atoms held. Those are the states that were stable in r²SCAN or might become so, and the hybrid hasn't tested any other charge. The valence-band top is the perfect cell's highest level, moved by r²SCAN's step from its k-point to the true top, and the gap of 2.5 eV is DD-RSH-CAM's by our DFT code. These values leave out spin–orbit coupling, which hardly changes the ground state's gap. DD-RSH-CAM's share of exact exchange falls from 100% at short range to 14% at long range, which is the inverse of the crystal's electronic permittivity, and is half way between at 0.4 Å. In our tests DD-RSH-CAM gives Cu₂O its measured gap, but makes those of CuCl, CuBr and CuI 0.5 to 0.8 eV too wide.", "As the Fermi level rises through the gap, the defect's charge seems to go from +1 to 0. (+1/0) isn't settled: at a charge of 0, the search for a trapped electron found only one that has at most a quarter of its orbital on any one atom, and whose depth this method can't give. It isn't known whether the defect can turn negative.", "Counting from the valence-band top, the study from r²SCAN+rVV10's energies, in HSE06's gap of 1.8 eV, has (+1/0) not settled.", "At a charge of +1, its 2 nearest Cu (at first 2.61 Å away) move about 0.65 Å outwards.", "In DD-RSH-CAM some of the charge is in a band at a charge of 0, so that state is left out.", "At a charge of +1, DD-RSH-CAM leaves a force of 0.9 eV/Å, net of any in the perfect cell, on an atom, so that state might gain up to some tenths of an eV by relaxing.", "These further numbers aren't settled. A state at a charge of 0 isn't counted, since some of the charge is in a band. If it is counted, then by DD-RSH-CAM's own states, at +1, 0 and −1, (+1/0) lies 0.18 eV inside the conduction band. The energy of an electron in a wide orbital depends on the cell. At its one k-point, the perfect crystal's lowest empty level lies 0.62 eV above the conduction-band bottom, and the electron gains up to 0.25 eV by exchange with itself.", "The study in r²SCAN has these doubts, which the hybrid hasn't tested. With the Fermi level at the conduction-band bottom, Se on Br's site and a distant vacancy of Se together cost 1.9 eV less, so there this vacancy may turn into such a pair. A separate search, for the crystal's doping limits, found this defect lower, with a formation energy at the valence-band top of 2.25 eV at a charge of −1, though perhaps on another site. So a stable charge or a level may be missing or wrong here."]}, "run_times": {"this_property": ["Our DFT code, r²SCAN DFPT permittivity and Born charges with their ground state (16 atoms, 72 k-points, further k-points of its own for the field's response): 1.7 min on 16 vCPUs (AMD EPYC).", "Our DFT code, RPA@r²SCAN dielectric matrix at one q-point with its ground state (16 atoms, 2 k-points, 1,693 empty bands, 150 eV screening cutoff): 69 s on 16 vCPUs (AMD EPYC).", "Our DFT code, DD-RSH-CAM single point (16 atoms, 63 k-points): 2.7 min on 32 vCPUs (AMD EPYC).", "Our DFT code, DD-RSH-CAM's screened stand-in single point with band energies (16 atoms, 63 k-points, bands at 1 k-point): 2.7 min on 32 vCPUs (Intel Xeon).", "Our DFT code, r²SCAN single point, 2 runs (16 atoms): 16 s (24 k-points) and 31 s (108 k-points) on 4 vCPUs (AMD EPYC).", "Our DFT code, r²SCAN single point with band energies (16 atoms, 72 k-points, bands at 81 k-points): 34 s on 16 vCPUs (AMD EPYC).", "Our DFT code, r²SCAN single point with band energies (16 atoms, 72 k-points, bands at 4 k-points): 26 s on 4 vCPUs (AMD EPYC).", "Our DFT code, HSE06 single point with band energies (16 atoms, 63 k-points, bands at 2 k-points): 2.1 min on 32 vCPUs (AMD EPYC).", "Our DFT code, r²SCAN single point with band energies (16 atoms, 63 k-points, bands at 4 k-points): 15 s on 4 vCPUs (AMD EPYC).", "Our DFT code, r²SCAN DFPT Γ-point phonons, permittivity and Born charges with their ground state (16 atoms, 72 k-points, further k-points of its own for the field's response): 3.1 min on 16 vCPUs (AMD EPYC).", "pydefect, finite-size charge corrections, 11 runs: 2 to 5 s each on 4 vCPUs, summing to 26 s.", "Its runs, timed or not, include those on the perfect crystal, and the semilocal search for the defect's structures."]}}